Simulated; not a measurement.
{"formula": "Mg6Pt2Ag", "space_group": "P-3m1", "property": "plasma frequency and Fermi velocity", "method": {"name": "r²SCAN", "program": "The DFT code and BoltzTraP2 26.3.1", "known_error": "In our tests on 28 metals, its plasma frequencies missed the measured ones by 13% in the median and were mostly too high, most of all in the magnets Fe and FeSn, at 1.7 and 2.6 times the measured."}, "notes": ["BoltzTraP2 interpolated the bands from 429 irreducible k-points. The sums over the Fermi surface are at 300 K, without spin–orbit coupling. The plasma frequency is Drude's, unscreened. All electrons are taken to have one mean free path λ, which isn't calculated. Correlations that make electrons heavier are left out."], "values": {"plasma_frequency_eV": 6.37, "rms_fermi_velocity_1e5_m_per_s": 8.89, "resistivity_times_mean_free_path_1e-16_ohm_m2": 11.2, "lowest_plasma_frequency_eV": 5.81, "highest_plasma_frequency_eV": 6.64, "resistivity_times_mean_free_path_along_best_axis_1e-16_ohm_m2": 10.5, "resistivity_times_mean_free_path_along_worst_axis_1e-16_ohm_m2": 12.8}, "structure": {"cell": {"a": 4.606, "c": 8.607}, "sites": [["Mg", "2c", 0, 0, 0.306], ["Mg", "2d", "1/3", "2/3", 0.0961], ["Mg", "2d", "1/3", "2/3", 0.437], ["Pt", "2d", "1/3", "2/3", 0.7539], ["Ag", "1a", 0, 0, 0]], "relaxed_in": "r²SCAN", "starting_structure": "a calculated one from the Alexandria database"}, "ground_state": {"method": "r²SCAN", "program": "dft", "energy_above_hull_meV_per_atom": 67, "magnetic_order": "none"}, "notes_on_the_results": {"notes": ["The plasma frequency is 6.64 eV in the ab plane and 5.81 along c, with a root mean square of 6.37. On their own k-mesh, these sums have 0.35 states per eV and atom at the Fermi level.", "The resistivity times λ is 10.5 × 10⁻¹⁶ Ω m² in the ab plane and 12.8 along c, with a harmonic mean of 11.2."]}, "run_times": {"this_property": ["r²SCAN single point with band energies (9 atoms, 375 k-points, bands at 69 k-points): 14 s on 4 vCPUs (AMD EPYC).", "r²SCAN single point with band energies, 4 runs (9 atoms, 375 k-points): from 8 s (bands at 168 k-points) to 16 s (bands at 320 k-points) on 16 vCPUs (AMD EPYC), summing to 53 s.", "BoltzTraP2, band interpolation and Boltzmann transport, 3 runs (9 atoms, 6 bands): from 11 s (168 irreducible k-points) to 19 s (69 irreducible k-points) on 4 vCPUs (AMD EPYC), summing to 43 s.", "Together these used 18 vCPU-minutes."]}}